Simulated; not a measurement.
{"formula": "Fe3ZnB2", "space_group": "C2/m", "property": "orbital make-up of the electronic states", "method": {"name": "r²SCAN, with Löwdin's projections of the states", "program": "our DFT code", "known_error": "In our tests on 61 crystals, our DFT code and VASP agreed within 0.05 eV on a centre and 1 point on a share nine times in ten, but another choice of orbitals often changes a share by 10 to 60% of itself, and typically moves a centre by 0.1 eV, or by 0.3 for an early metal's d and 0.7 for a metal's p."}, "notes": ["Our DFT code projects the states on free atoms' orbitals, made orthogonal by Löwdin's method, and our own script averages over energy, so counts and shares are approximate.", "A shell's centre is the mean energy of the middle 80% of its filled states, over all its element's atoms, and its marks are the means around their 10% and 90% points. Its count includes its share of the bonds, so a formally empty shell has one too.", "In our tests against measurement (in arXiv:1505.05245 and arXiv:2007.11150), r²SCAN put the d states of Zn and Cd 1.6 to 3.2 eV too high.", "Energies are from the Fermi level, and states are counted down to −12 eV, or −17 for Zn 3d and B 2p. A shell may have gaps between its marks, so its centre is a mean and needn't be a level. Weight in a distant band can pull a mark far out, and the centre too.", "Densities of states are of both spins, and are converged to about 5%, except beside narrow peaks and in dips. Those at the Fermi level are averaged over about 0.1 eV, so beside a steep edge they take in its tail.", "The rest of the states lies in shells that aren't named, such as most elements' outer s, or in no orbital, as between the atoms. Most metals' empty p shells aren't projected on, so their neighbours' counts and shares take in part of that weight.", "The remaining notes are on the crystal's structure and ground state.", "r²SCAN puts the magnetic metals Cr, Fe and Co too low in energy beside many of their compounds, so one that has been made can seem unstable, most of all where that element is among its competing phases.", "r²SCAN can give a metal moments that are too large, or that the real one lacks, and can choose the wrong order."], "caution": "The crystal's structure or ground state is in some doubt; see the notes after the results.", "structure": {"cell": {"a": 9.524, "b": 2.901, "c": 8.493, "beta": 99.87}, "sites": [["Fe", "4i", 0.0081, 0, 0.2867], ["Fe", "4i", 0.1412, 0, 0.0089], ["Fe", "4i", 0.2826, 0, 0.751], ["Zn", "4i", 0.3623, 0, 0.4707], ["B", "4i", 0.3501, 0, 0.1862], ["B", "4i", 0.4879, 0, 0.8926]], "relaxed_in": "r²SCAN", "starting_structure": "a calculated one, made by putting other elements into a structure from the Materials Project or the Crystallography Open Database and relaxing it with the learned potential PET-OMat"}, "values": {"filled_shells": {"Fe 3d": {"electrons_per_atom": 6.8, "centre_eV": -2.92, "lower_mark_eV": -5.6, "upper_mark_eV": -0.9}, "Zn 3d": {"electrons_per_atom": 9.9, "centre_eV": -7.59, "lower_mark_eV": -8.1, "upper_mark_eV": -6.9}, "B 2p": {"electrons_per_atom": 2.8, "centre_eV": -5.35, "lower_mark_eV": -9.5, "upper_mark_eV": -1.8}}, "states_at_the_fermi_level_per_eV_per_atom": 0.42, "mean_states_per_eV_per_atom_in_ranges_from_the_fermi_level": {"−1.5 to 0 eV": 0.52, "−0.3 to 0 eV": 0.44, "0 to 0.3 eV": 0.42, "0 to 1.5 eV": 0.55}, "shares_at_the_fermi_level_percent": {"Fe 3d": 78, "B 2p": 11, "Zn 3d": 1, "the rest": 11}, "states_at_the_fermi_level_per_eV_per_atom_of_its_element": {"Fe 3d": 0.65, "Zn 3d": 0.016, "B 2p": 0.14}}, "ground_state": {"method": "r²SCAN", "program": "our DFT code", "energy_above_hull_meV_per_atom": 42, "magnetic_order": "antiferromagnetic", "kind_of_order_is_decided_in_this_method": false}, "notes_on_the_results": {"notes": ["Within 1.5 eV of the Fermi level the density of states, per eV and atom and averaged over about 0.1 eV, is highest (0.76) at +1.30 eV. Within 1.5 eV of the Fermi level it is lowest (0.39) at +0.10 eV.", "The remaining notes are on the crystal's structure and ground state.", "The magnetic order is undecided, since the lowest states are too close to rank with confidence."]}, "run_times": {"this_property": ["Our DFT code, r²SCAN single point with density of states (24 atoms, 13×13×13 k-mesh, 24×24×24 k-mesh for the density of states, spin-polarised): 25 min on 32 vCPUs (Intel Xeon)."]}}